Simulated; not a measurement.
{"formula": "VAl3", "space_group": "I4/mmm", "property": "orbital make-up of the electronic states", "method": {"name": "r²SCAN, with Löwdin's projections of the states", "program": "our DFT code", "known_error": "In our tests on 61 crystals, our DFT code and VASP agreed within 0.05 eV on a centre and 1 point on a share nine times in ten, but another choice of orbitals often changes a share by 10 to 60% of itself, and typically moves a centre by 0.1 eV, or by 0.3 for an early metal's d and 0.7 for a metal's p."}, "notes": ["Our DFT code projects the states on free atoms' orbitals, made orthogonal by Löwdin's method, and our own script averages over energy, so counts and shares are approximate.", "A shell's centre is the mean energy of the middle 80% of its filled states, over all its element's atoms, and its marks are the means around their 10% and 90% points. Its count includes its share of the bonds, so a formally empty shell has one too.", "Energies are from the Fermi level, and states are counted down to −17 eV. A shell may have gaps between its marks, so its centre is a mean and needn't be a level. Weight in a distant band can pull a mark far out, and the centre too.", "Densities of states are of both spins, and are converged to about 5%, except beside narrow peaks and in dips. Those at the Fermi level are averaged over about 0.1 eV, so beside a steep edge they take in its tail.", "The rest of the states lies in shells that aren't named, such as most elements' outer s, or in no orbital, as between the atoms. Most metals' empty p shells aren't projected on, so their neighbours' counts and shares take in part of that weight."], "caution": "The crystal's structure or ground state is in some doubt; see the notes after the results.", "values": {"filled_shells": {"V 3d": {"electrons_per_atom": 4.2, "centre_eV": -1.5, "lower_mark_eV": -4.0, "upper_mark_eV": -0.3}, "Al 3p": {"electrons_per_atom": 2.2, "centre_eV": -4.06, "lower_mark_eV": -8.4, "upper_mark_eV": -1.2}}, "states_at_the_fermi_level_per_eV_per_atom": 0.17, "mean_states_per_eV_per_atom_in_ranges_from_the_fermi_level": {"−1.5 to 0 eV": 0.58, "−0.3 to 0 eV": 0.38, "0 to 0.3 eV": 0.076, "0 to 1.5 eV": 0.62}, "shares_at_the_fermi_level_percent": {"V 3d": 88, "Al 3p": 8, "the rest": 4}, "states_at_the_fermi_level_per_eV_per_atom_of_its_element": {"V 3d": 0.6, "Al 3p": 0.018}}, "structure": {"cell": {"a": 3.744, "c": 8.24}, "sites": [["V", "2a", 0, 0, 0], ["Al", "2b", 0, 0, 0.5], ["Al", "4d", 0, 0.5, 0.25]], "relaxed_in": "r²SCAN", "starting_structure": "a calculated one from the Materials Project"}, "ground_state": {"method": "r²SCAN", "program": "our DFT code", "energy_above_hull_meV_per_atom": 0, "magnetic_order": "none"}, "notes_on_the_results": {"notes": ["Within 1.5 eV of the Fermi level the density of states, per eV and atom and averaged over about 0.1 eV, is highest (1.65) at +1.25 eV. It stays above half of that from +0.93 to +1.48 eV. Within 1.5 eV of the Fermi level it is lowest (0.069) at +0.15 eV.", "The remaining notes are on the crystal's structure and ground state.", "The ground state's bands, in r²SCAN, touch or overlap only slightly, and that functional can close a real gap."]}, "run_times": {"this_property": ["Our DFT code, r²SCAN single point with density of states (4 atoms, 10×10×10 k-mesh, 19×19×19 k-mesh for the density of states): 10 s on 4 vCPUs (AMD EPYC)."]}}